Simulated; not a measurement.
{"material": "P-6m2 NbN(10-10) on R-3m PdCoO₂(01-12)", "family": "joints between two conductors", "design": {"substrate": "PdCoO2", "film": "NbN P-6m2", "fit": 1}, "method": "One abrupt interface between two stoichiometric slabs in vacuum, at 0 K, with the film strained to the substrate. Indices are on the axes of each space group's standard setting. Each crystal was relaxed beforehand in r²SCAN+rVV10 in VASP. The learned potential PET-MAD ranked its faces and endings, and with D3 chose the arrangement, and but for magnetic metals and some other magnets set the film's thinning and inner displacements and each slab's far face, which DFT holds as they are. r²SCAN+rVV10 in our DFT code (PAW, 480 eV, dipole correction) relaxed up to 6 Å on each side of the interface, and the same atoms of each slab alone, for up to three pairs of endings. The values are those of the pair with the highest work of separation less the cost of its two cuts, which is the potential's less what the bare slabs gain in DFT.", "check_against_measurements": {"summary": "The works were compared with published values for 30 pairs. The 6 pairs of solid elements, whose values rest on estimated surface energies, were 0.27 J/m² off (root mean square), but the 24 of a metal on a carbide, nitride or boride, mostly measured as liquid drops and then raised by 28% (the median by which the solid metals' calculated surface energies exceed their liquids' measured surface tensions), were 1.3 J/m² too high on average, and their differences hardly beat predicting none (1.15 against 1.26 J/m²). The work functions of 41 faces, nearly all of elements, were 0.31 eV off, and 0.11 eV too low on average. Works between other compounds, and the distance, are unchecked. About a fifth of the library was added after this comparison: most of its magnets, ordered alloys and semimetals, every crystal of over 24 atoms, and those with Pr, Nd or a noble gas.", "properties": {"work of separation": {"bar": "missed, with an error in a change of 1.18 J/m², against a bar of 0.45 and 1.44 for predicting no change", "least_change_taken_as_resolved": "1.45 J/m²"}, "contact potential": {"bar": "missed, with an error in a change of 0.41 eV, against a bar of 0.30 and 0.82 for predicting no change", "least_change_taken_as_resolved": "0.45 eV"}}}, "warnings": ["Nothing tests how far the two crystals would react in time, or whether this interface could be grown. Other faces, endings or oxygen contents can give very different values."], "substrate": {"formula": "PdCoO2", "space_group": "R-3m", "lattice_lengths_A": [2.817, 2.817, 17.74], "face": "(01-12)", "cells_in_the_ending": 1, "outer_planes_before_relaxing": "O, PdCo at 0.5 Å, O at 1.1 Å, O at 2.4 Å", "on_the_relaxed_bare_face": "each element's outermost atom lies at a depth of 0.0 Å for O, 0.5 Å for Co and 0.6 Å for Pd", "bare_work_function_eV": 5.07}, "film": {"formula": "NbN", "space_group": "P-6m2", "lattice_lengths_A": [2.948, 2.948, 2.873], "face": "(10-10)", "cells_in_the_ending": 1, "outer_planes_before_relaxing": "N, Nb at 0.9 Å, N at 2.6 Å", "on_the_relaxed_bare_face": "each element's outermost atom lies at a depth of 0.0 Å for N and 0.6 Å for Nb", "note": "The lattice lengths are the unstrained crystal's, and the bare levels the strained film's.", "bare_work_function_eV": 5.43}, "fit": "2 cells of NbN(10-10) on 1 of PdCoO₂(01-12), with [0001] along [2-1-10], in 17.3 Å² and 40 atoms; the film is strained by +4.0% and −1.9% in the plane and −0.7% along its normal", "values": {"work_of_separation_J_per_m2": 2.72, "shortest_distance_across_A": 1.96, "contact_potential_eV": 0.36}, "standard_errors": {}, "definitions": {"work_of_separation_J_per_m2": "The energy to part the interface into two relaxed slabs, with the film still strained.", "shortest_distance_across_A": "The shortest distance between an atom of the substrate and one of the film.", "contact_potential_eV": "The film's work function less the substrate's, on the bare faces that join."}, "search": ["the learned potential PET-MAD, with D3's dispersion, relaxed 32 placings, and has a work of separation of 2.73 J/m² for this one", "PdCoO₂ ends, before relaxing and in one cell of its face, in O, PdCo at 0.5 Å, O at 1.1 Å, O at 2.4 Å", "NbN ends, before relaxing and in one cell of its face, in N, Nb at 0.9 Å, N at 2.6 Å"], "other_endings": [], "bonding": "shortest distance across 1.96 Å (N–Co, the film's atom first); contacts within 1.17 times their covalent radii and 0.7 Å of both atoms' shortest: N–Co 5.8 per nm² at 1.96 Å, Nb–O 5.8 per nm² at 2.14 Å, Nb–Pd 5.8 per nm² at 3.05 Å", "structure": {"cell_A": [[2.817, 0.0, 0.0], [0.0, 6.133, 0.0], [0.0, 0.0, 35.84]], "symbols": "O Co Pd O O Co Pd O O Co Pd O O Co Pd O O Co Pd O Nb N Nb N Nb N Nb N Nb N Nb N Nb N Nb N Nb N Nb N", "substrate_atoms": 20, "positions_from_the_learned_potential_A": [[1.41, 2.37, 6.56], [0.0, 3.41, 7.11], [1.41, 0.48, 7.13], [1.41, 4.63, 7.55], [0.0, 3.05, 8.91], [1.41, 4.19, 9.41], [0.0, 1.12, 9.44], [0.0, 5.32, 9.95], [1.41, 3.7, 11.25], [0.0, 4.84, 11.77], [1.41, 1.77, 11.77], [1.41, 5.98, 12.31], [2.82, 4.36, 13.6], [1.41, 5.5, 14.13], [0.0, 2.43, 14.11], [2.82, 0.51, 14.66], [1.41, 5.02, 15.97], [2.81, 0.02, 16.52], [1.41, 3.09, 16.39], [1.41, 1.17, 16.96], [1.4, 1.28, 29.28], [2.81, 2.81, 28.5], [1.4, 2.82, 26.79], [2.81, 4.35, 25.95], [1.4, 1.28, 24.25], [2.81, 2.82, 23.41], [1.4, 2.81, 21.7], [2.81, 4.35, 20.9], [1.4, 4.31, 19.17], [2.81, 2.87, 18.52], [1.4, 4.35, 29.28], [2.81, 5.88, 28.5], [1.4, 5.88, 26.79], [2.81, 1.28, 25.95], [1.4, 4.35, 24.25], [2.81, 5.88, 23.41], [1.4, 5.89, 21.7], [2.81, 1.27, 20.85], [1.4, 1.27, 19.08], [2.81, 5.79, 18.45]], "relaxed_positions_A": [[1.41, 2.37, 6.56], [0.0, 3.41, 7.11], [1.41, 0.48, 7.13], [1.41, 4.63, 7.55], [0.0, 3.05, 8.91], [1.41, 4.19, 9.41], [0.0, 1.12, 9.44], [0.0, 5.32, 9.95], [1.41, 3.7, 11.25], [0.0, 4.84, 11.77], [1.41, 1.77, 11.77], [1.41, 5.98, 12.3], [2.82, 4.35, 13.6], [1.41, 5.5, 14.13], [-0.0, 2.42, 14.1], [2.82, 0.5, 14.65], [1.41, 5.01, 15.96], [2.82, 0.02, 16.52], [1.41, 3.07, 16.38], [1.41, 1.17, 16.95], [1.4, 1.27, 29.24], [2.81, 2.81, 28.46], [1.4, 2.81, 26.75], [2.81, 4.34, 25.91], [1.4, 1.27, 24.21], [2.81, 2.81, 23.37], [1.4, 2.8, 21.67], [2.81, 4.34, 20.87], [1.4, 4.31, 19.16], [2.81, 2.86, 18.55], [1.4, 4.34, 29.24], [2.81, 5.87, 28.46], [1.4, 5.87, 26.75], [2.81, 1.27, 25.91], [1.4, 4.34, 24.21], [2.81, 5.87, 23.37], [1.4, 5.88, 21.67], [2.81, 1.26, 20.83], [1.4, 1.25, 19.08], [2.81, 5.79, 18.45]], "largest_force_eV_per_A": 0.02}, "run_times": ["structure search with the learned potential PET-MAD and D3 (40 atoms): 87 s on 16 vCPUs (AMD EPYC).", "r²SCAN+rVV10 relaxation of a slab in our DFT code, 3 runs (20 to 40 atoms): 34 to 96 s each on 16 vCPUs (AMD EPYC).", "r²SCAN+rVV10 single point of a slab in our DFT code, 3 runs (20 to 40 atoms): 22 to 67 s each on 16 vCPUs (AMD EPYC, Intel Xeon)."]}